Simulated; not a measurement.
{"formula": "Co3Sb4O6F6", "space_group": "R3", "property": "lattice thermal conductivity", "of": {"temperature_K": 300}, "method": {"name": "the phonons' Boltzmann equation with three-phonon, four-phonon and isotope scattering but none by spins, and wave-like tunnelling between branches, on forces from r²SCAN+U", "program": "The DFT code, phono3py 4.13 and FourPhonon 1.3, with our own scripts for the force constants", "known_error": "In our test of r²SCAN near 300 K on 44 crystals that are bonded in three dimensions, it lay typically 13% above single crystals' measured values and 50% above polycrystals', and one in ten was off by a factor of 2. None of those was a metal or a magnet, or held hydrogen."}, "notes": ["Those differ slightly, which adds to the error of any difference between the runs, and can by itself fail a check.", "The conductivity is a mean over directions, for the perfect lattice as it is at 0 K, whether or not that survives to this temperature.", "The force constants were fitted to the forces in 48 randomly displaced supercells, with Born charges found by perturbation theory with PBEsol+U, on the crystal as relaxed in that, with a U of 3.32 eV on Co.", "The forces are those of the antiferromagnetic state that was calculated, at 0 K. Heat that the spins carry is left out, and so is their scattering of phonons. That scattering would lower the lattice's part, above all where the spins are disordered. In our test at 300 K, MnF₂, MnO and MnTe, and NiO and Fe₂O₃ with a U, came out at 0.7 to 1.4 times their measured conductivities, but Cr₂O₃ at 3.4 times.", "The strongest bonds set the cubic forces' share, which says little of a loosely held atom.", "The carriers' medians are weighted by the heat that each mode carries, and that of the free path needn't be the product of the other two. These medians follow whichever modes still carry the heat, so more scattering can raise them.", "Branches are counted from the lowest at each wavevector.", "The phonons' mesh has 525 wavevectors, and a listed mode's share of the heat is that of all its equivalent wavevectors together. The modes nearest Γ also stand for the longer waves that the mesh misses, so their shares, and those of the lowest frequencies, depend on the mesh. The four-phonon rates are sampled at random, so the lifetime and share of a mode that is scattered mostly that way can be far off.", "Tunnelling between branches is in the conductivity, and is left out of the shares of the heat and of the medians.", "The grains' walls are taken to scatter every phonon. The values by axis within one grain have the bulk crystal's tunnelling.", "An element's sites are numbered in the order in which the structure lists them.", "The heat capacity and the diffusivity too are the vibrations' alone.", "Wavevectors q are in the reciprocal axes of the conventional cell. After ≡ comes the shortest equivalent one.", "The values leave out spin–orbit coupling.", "The remaining notes are on the crystal's structure and ground state.", "In our tests on oxides, the gap in r²SCAN with a U missed measured ones by 0.5 eV on average, and was about as often too wide as too narrow.", "r²SCAN+U can choose the wrong magnetic order, or give one to a crystal that really has none.", "With a U, an order of the d orbitals can distort a crystal far more than it really does."], "structure": {"cell": {"a": 11.527, "c": 7.123}, "sites": [["Co", "9b", 0.0004, 0.5031, 0], ["Sb", "3a", 0, 0, 0.3226], ["Sb", "9b", 0.0954, 0.2143, 0.8965], ["O", "9b", 0.0667, 0.1656, 0.1686], ["O", "9b", 0.1666, 0.0928, 0.8364], ["F", "9b", 0.0161, 0.2552, 0.533], ["F", "9b", 0.0934, 0.6853, 0.1306]], "relaxed_in": "r²SCAN+U (U = 2.3 eV on Co)", "starting_structure": "a measured one from the Crystallography Open Database"}, "values": {"conductivity_W_per_m_K": 1.4, "conductivity_by_axis_W_per_m_K": {"a": 1.4, "b": 1.4, "c": 1.5}, "isotopically_pure_conductivity_W_per_m_K": 1.4, "conductivity_in_100_nm_grains_W_per_m_K": 1.3, "conductivity_by_axis_within_one_100_nm_grain_W_per_m_K": {"a": 1.2, "b": 1.2, "c": 1.3}, "frequency_below_which_heat_is_carried_in_100_nm_grains_cm-1": {"50%": 52, "90%": 235}, "percent_of_heat_by_the_lowest_three_branches_in_100_nm_grains": 55, "lattice_thermal_diffusivity_mm2_per_s": 0.57, "isochoric_heat_capacity_MJ_per_m3_K": 2.42, "heat_carriers": {"median_free_path_nm": 6.3, "median_speed_km_per_s": 1.9, "median_lifetime_ps": 3.7, "percent_of_heat_capacity_that_carries_half_the_heat": 1.5}, "frequency_below_which_heat_is_carried_cm-1": {"50%": 47, "90%": 224}, "percent_of_heat_by_frequency_cm-1": {"0 to 50": 53, "50 to 100": 20, "100 to 150": 7, "150 to 200": 7, "200 to 250": 5, "250 to 300": 2, "300 to 350": 1, "350 to 400": 0, "over 400": 5}, "percent_of_heat_by_branch": {"1": 24, "2": 25, "3": 11, "4": 3, "5": 5, "6": 3, "7 to 57": 29}, "modes_that_carry_the_most_heat": [{"branch": 3, "at": "q = (1/5, 0, 0)", "equivalent_wavevectors": 6, "frequency_cm-1": 30, "speed_km_per_s": 4.2, "lifetime_ps": 11, "percent_of_heat": 6.3}, {"branch": 1, "at": "q = (1/5, 0, 0)", "equivalent_wavevectors": 6, "frequency_cm-1": 15, "speed_km_per_s": 2.3, "lifetime_ps": 20, "percent_of_heat": 3.3}, {"branch": 1, "at": "q = (1/5, 0, 1/7)", "equivalent_wavevectors": 6, "frequency_cm-1": 22, "speed_km_per_s": 2.3, "lifetime_ps": 19, "percent_of_heat": 2.7}, {"branch": 2, "at": "q = (1/5, 0, 0)", "equivalent_wavevectors": 6, "frequency_cm-1": 15, "speed_km_per_s": 2.3, "lifetime_ps": 16, "percent_of_heat": 2.7}, {"branch": 2, "at": "q = (0, 1/5, 1/7)", "equivalent_wavevectors": 6, "frequency_cm-1": 21, "speed_km_per_s": 2.2, "lifetime_ps": 18, "percent_of_heat": 2.5}, {"branch": 2, "at": "q = (1/5, 1/5, 0)", "equivalent_wavevectors": 6, "frequency_cm-1": 28, "speed_km_per_s": 2.3, "lifetime_ps": 13, "percent_of_heat": 1.7}, {"branch": 1, "at": "q = (0, 1/5, 1/7)", "equivalent_wavevectors": 6, "frequency_cm-1": 18, "speed_km_per_s": 1.9, "lifetime_ps": 15, "percent_of_heat": 1.6}, {"branch": 2, "at": "q = (1/5, 0, 1/7)", "equivalent_wavevectors": 6, "frequency_cm-1": 23, "speed_km_per_s": 2.4, "lifetime_ps": 8.5, "percent_of_heat": 1.4}], "heat_capacity_weighted_anharmonic_linewidth_percent_of_frequency": 3.9, "cubic_forces_at_classical_thermal_displacements_percent_of_harmonic": 18, "four_phonon_percent_of_heat_carrying_phonons_scattering": 21, "tunnelling_percent_of_conductivity": 30}, "ground_state": {"method": "r²SCAN+U", "program": "dft", "energy_above_hull_meV_per_atom": 0, "magnetic_order": "antiferromagnetic"}, "notes_on_the_results": {"notes": ["The conductivity would be 24% higher without four-phonon scattering, and unchanged in the relaxation-time approximation.", "Our own correction for the longest sound waves, which phono3py's mesh samples poorly, gives 7% of the conductivity.", "Tunnelling isn't calculated again for the mean values without four-phonon scattering, with one isotope of each element and in grains, but is held at 0.42 W/(m K).", "By the fitted force constants, the lowest optical mode at Γ is 35 cm⁻¹, with 49% of its kinetic energy on F (27% on F2 and 22% on F1), 38% on Sb (23% on Sb2 and 15% on Sb1) and 12% on O; and the lowest mode of the waves that double the cell, at q = (0, 0, 3/2) ≡ (0, 1, 1/2), is 38 cm⁻¹, moving the atoms mostly perpendicular to c, with 48% of its kinetic energy on Sb (48% on Sb2) and 36% on F (24% on F2 and 12% on F1). Under 40 cm⁻¹ the fit can be off by tens of cm⁻¹, and can hide a weak instability.", "A separate calculation of its harmonic spectrum, by frozen waves, found no imaginary mode at its own wavevectors.", "The remaining notes are on the crystal's structure and ground state.", "The crystal's relaxation began in space group I-43m with 19 atoms in the primitive cell, and didn't keep that symmetry."]}, "run_times": {"this_property": ["Drawing of randomly displaced supercells: 4 s on 4 vCPUs (AMD EPYC).", "r²SCAN+U single point, 46 runs (spin-polarised): from 97 s (114 atoms, 4 k-points) to 27 min (190 atoms, 4 k-points) on 16 vCPUs, summing to 6.9 h.", "r²SCAN+U single point (190 atoms, 4 k-points, spin-polarised): 11 min on 32 vCPUs (AMD EPYC).", "r²SCAN+U single point, with its SCF unconverged, 5 runs (spin-polarised): from 20 min (152 atoms, 2 k-points) to 64 min (152 atoms, 4 k-points) on 16 vCPUs (AMD EPYC), summing to 3.6 h.", "r²SCAN+U single point, 5 runs (spin-polarised): from 47 min (152 atoms, 4 k-points) to 3.2 h (190 atoms, 2 k-points) on 32 vCPUs, summing to 8.2 h.", "PBEsol+U single point, 2 runs (38 atoms, 3×3×3 k-mesh, spin-polarised): 31 to 81 s each on 4 vCPUs (AMD EPYC).", "PBEsol+U single point (38 atoms, 81 k-points, spin-polarised): 32 s on 16 vCPUs (AMD EPYC).", "PBEsol+U search for the lowest filling of the orbitals (38 atoms, 4 k-points, spin-polarised, light settings): 4.8 min on 4 vCPUs (AMD EPYC).", "PBEsol+U relaxation (38 atoms, 3×3×3 k-mesh, spin-polarised, 6 steps): 31 s on 16 vCPUs (AMD EPYC).", "PBEsol+U single point with band energies, 2 runs (38 atoms, 81 k-points, spin-polarised): 55 s (bands at 22 k-points) and 61 s (bands at 35 k-points) on 16 vCPUs (AMD EPYC).", "PBEsol+U DFPT permittivity and Born charges with their ground state (38 atoms, 32 k-points, 32-point k-mesh for the field's response in a reduced basis, spin-polarised): 7.0 min on 32 vCPUs (AMD EPYC).", "phono3py and FourPhonon, phonon Boltzmann transport with three-phonon scattering and randomly sampled four-phonon processes, after a fit of force constants to given forces (19 atoms, 525 three-phonon q-points): 7.1 min on 16 vCPUs (Intel Xeon).", "Together these used 444 vCPU-hours."]}}